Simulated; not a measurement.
{"formula": "LiH", "space_group": "Fm-3m", "property": "the gap, split-off energies, and Rashba and valley splittings of an insulator", "method": {"name": "a study of the band edges with spin–orbit coupling, starting from the crystal as relaxed in r²SCAN", "program": "dft", "settings": {"functional": "r2SCAN"}, "run_in": "r²SCAN with spin–orbit coupling", "as_run": ["The DFT code calculated the crystal again in r²SCAN with spin–orbit coupling, self-consistently and with no atom moved."], "in_general": "The DFT code finds the band edges self-consistently with spin–orbit coupling, on the ground state's structure. A Rashba or other linear coefficient is half the slope at which the spins' branches part, from where time reversal joins them. In r²SCAN, split-off energies lie typically 5% under the measurements in Carrier and Wei (arXiv:cond-mat/0403409). One giant Rashba splitting matches Sakano's photoemission (arXiv:1205.3005). The gaps are too narrow. The DFT code gives the levels and spins. Our own scripts take their differences and slopes, and take the crystal field out of a split-off energy by Hopfield's model."}, "notes": ["The DFT code calculated the crystal again in r²SCAN with spin–orbit coupling, self-consistently and with no atom moved.", "The crystal has an inversion, which with time reversal keeps every level twofold, so no band's spins are split."], "structure": {"cell": {"a": 4.006}, "sites": [["Li", "4a", 0, 0, 0], ["H", "4b", 0.5, 0.5, 0.5]], "relaxed_in": "r²SCAN", "starting_structure": "a measured one, of the deuterated compound, from the Crystallography Open Database"}, "values": {"band_gap_with_spin–orbit_coupling_in_r²SCAN_in_eV": 3.63, "split-off_energy_of_the_valence_edge_in_r²SCAN_in_eV": null, "spin_splitting_at_the_valence_edge_in_r²SCAN_in_meV": 0, "linear_coefficient_of_the_valence_edge's_spin_splitting_in_r²SCAN_in_eV_Å": 0, "share_of_Rashba's_pattern_in_the_valence_edge's_spins_in_r²SCAN_in_%": 0, "share_of_the_valence_edge's_spins_on_one_axis_in_r²SCAN_in_%": null, "overall_share_of_the_valence_edge's_spins_on_one_axis_in_r²SCAN_in_%": null, "split-off_energy_of_the_conduction_edge_in_r²SCAN_in_eV": null, "spin_splitting_at_the_conduction_edge_in_r²SCAN_in_meV": 0, "linear_coefficient_of_the_conduction_edge's_spin_splitting_in_r²SCAN_in_eV_Å": 0, "share_of_Rashba's_pattern_in_the_conduction_edge's_spins_in_r²SCAN_in_%": 0, "share_of_the_conduction_edge's_spins_on_one_axis_in_r²SCAN_in_%": null, "overall_share_of_the_conduction_edge's_spins_on_one_axis_in_r²SCAN_in_%": null, "valley_splitting_of_the_valence_edge_in_r²SCAN_in_meV": 0}, "notes_on_the_results": {"notes": ["Band gap with the coupling: 3.63 eV, direct, at X, against 3.63 eV without it.", "Without the coupling, neither edge is a threefold level that lies clear of the other bands, so no split-off energy is given."]}, "run_times": {"this_calculation": ["r²SCAN+SOC single point with band energies (2 atoms, 8×8×8 k-mesh, with a search for the band edges over many further k-points): 2 s on 4 vCPUs (Intel Xeon)."]}}